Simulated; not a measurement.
{"fragment": "CNC", "formula": "C2N", "face": "Co(0001)", "about": "Part of a network of reactions for the thermal atomic layer deposition of Co on itself. The slab was cut from the crystal at rev-vdW-DF2's lattice (a = 2.478, c = 4.003 Å), and is 6.0 Å thick, with its lowest 50% of atoms held. It's a magnet in rev-vdW-DF2, with up to 1.7 μB on an atom, and the learned potentials that proposed its structures take no spin. In rev-vdW-DF2's tests of this slab with Cl, CO and an adatom, a finer k-mesh than the energies' moved an energy of adsorption by up to 0.02 eV (1.2%), a wider cell (where the site was the same) by 0.01 eV (0.7%), and more held layers by 0.02 eV (0.9%), where the percentages are of those energies' mean size. r²SCAN+rVV10 makes the clean slab a stronger magnet than rev-vdW-DF2 does (1.80 μB an atom against 1.67), and can stand apart on it: counted from CH₄ and H₂, it puts a C atom 0.67 eV higher, against at most 0.13 on the pure metals without spin.", "method": "Plane-wave PAW DFT. rev-vdW-DF2 made the structures and vibrations, from starts that learned potentials proposed, and r²SCAN+rVV10, optB88-vdW and RPBE are single points on those structures. optB88-vdW is close kin to rev-vdW-DF2, so their agreement shows little, and RPBE has no dispersion, so it binds large fragments too weakly. A star marks what is adsorbed. Each fragment is alone in its cell on a clean face, where a film that grows is crowded and rough. Energies are electronic, with no zero-point energy unless they say so. The slab is Co64, with its lowest 32 atoms held, in a cell of 0.85 nm² by 20 Å, with a dipole correction. Its k-mesh is 2×2 shifted for structures and 3×3 shifted for energies, which are extrapolated from a Gaussian smearing of 0.2 eV. Each energy had a search for lower electronic states. rev-vdW-DF2's also tested for a magnet, and the other methods have spin only where it found one. Free molecules and solids were relaxed in rev-vdW-DF2 too, in cells and meshes of their own, and each method has one cutoff for them and the slab. Atoms count as bonded within 1.22 times the sum of their covalent radii plus 0.1 Å, and hollows of different stacking aren't told apart. Wavenumbers are with the slab held still, so by the reduced mass the stretch of a bond to one of its atoms is too low, by up to about half where that atom is much the lighter.", "search": "The learned potential PET-MAD relaxed 112 starts, which were made by docking it at random sites. It then tried 64 changes to the lowest. Another learned potential relaxed 144 more starts. DFT relaxed 3 of the proposed structures.", "known_errors": ["Against 9 binding energies of H, O and small molecules on Ru, Rh and Ir, derived from measurements, the mean absolute error was 0.33 eV (29% of the mean size) in rev-vdW-DF2, 0.49 (43%) in r²SCAN+rVV10, 0.33 (29%) in optB88-vdW and 0.29 (25%) in RPBE. In rev-vdW-DF2, all of them were too strong. RPBE's error is mostly that of NH₃ and two alkanes, which it binds too weakly or not at all. In rev-vdW-DF2, 7 differences between them of over 0.2 eV (0.61 on average) were 25% off, and 100% had the right sign. So rev-vdW-DF2 missed our pass mark (0.2 eV and 25%, with differences under 50% off and 85% right in sign). Trends between faces are barely tested. No measured case had a halogen, a precursor or a large ligand, or was on Mo or a compound.", "No measured case had B, Si, P, a bare cluster or a C–C scission, and the error in an energy of formation grows with each atom.", "A random 75 early fragments were searched again, about three times as hard and from another seed. In rev-vdW-DF2 that found a state over 0.1 eV lower (3% of a mean formation energy) in 6 of them, by at most 0.8 eV. The larger ones among them had had about 50 to 65 starts on PET-MAD, where later ones have 112."], "first_starts_that_became_something_else_on_PET-MAD": {"cyclo[CCN]*": 7, "CCN*": 3}, "formation_energy_eV": {"reaction": "2 CH4(g) + NH3(g) → CNC* + 5.5 H2(g)", "rev-vdW-DF2": 4.37, "r²SCAN+rVV10": 5.37, "optB88-vdW": 4.44, "RPBE": 5.52, "range": "1.15 eV, 23% of their mean size (1.00 eV without RPBE)", "signs": "agree"}, "in_rev-vdW-DF2": {"bonded": "C to 3 Co (×2); N to 1 Co", "bonds_to_the_slab_Å": {"C1–Co(s)": [1.88, 1.89, 1.94], "N2–Co(s)": [2.07], "C3–Co(s)": [1.88, 1.89, 1.94]}, "own_bonds_Å": {"C1–N2": 1.36, "N2–C3": 1.36}, "bader_charge_e": -1.04, "bader_charges_e": {"C1": -0.01, "N2": -1.02, "C3": -0.01}, "work_function_eV": {"clean": 5.21, "with_it": 5.42}, "d_band_centre_of_the_bonded_atoms_when_clean_eV": -1.39, "moment_of_the_cell_μB": {"clean": 106.89, "with_it": 104.08}, "largest_move_of_a_slab_atom_Å": 0.14, "wavenumbers_cm-1": "244 291 371 403 422 471 511 967 1101", "poses_and_their_eV_above_it_on_the_structures_mesh": [["C to 3 Co (×2); N to 1 Co", 0.0], ["C to 3 Co (×2); N to 1 Co", 0.18], ["C to 3 Co (×2)", 0.3]], "structure_Å": "C1 0.00 0.00 1.23; N2 0.29 1.15 1.91; C3 1.14 1.97 1.23; Co(s) -1.32 -0.80 0.14; Co(s) 1.20 -0.83 0.04; Co(s) -0.16 1.41 -0.09; Co(s) 2.45 1.34 0.04; Co(s) 1.17 3.51 0.14"}, "run_times": ["a search for a fragment's poses with the learned potential PET-MAD (67 atoms): 271 s on 16 vCPUs (Intel Xeon).", "relaxations with a learned potential, and not DFT (67 atoms): 9 s on one shared H100.", "rev-vdW-DF2 relaxation of a slab, 4 runs (64 to 67 atoms): 82 to 153 s each on 16 vCPUs (AMD EPYC, Intel Xeon).", "rev-vdW-DF2 single point on a slab, with a search for lower electronic states, 3 runs (64 to 67 atoms): 163 to 250 s each on 16 vCPUs (AMD EPYC, Intel Xeon).", "r²SCAN+rVV10 single point on a slab, with a search for lower electronic states, 2 runs (64 to 67 atoms): 273 to 965 s each on 16 vCPUs (AMD EPYC, Intel Xeon).", "optB88-vdW single point on a slab, with a search for lower electronic states, 2 runs (64 to 67 atoms): 120 to 121 s each on 16 vCPUs (AMD EPYC).", "RPBE single point on a slab, with a search for lower electronic states, 2 runs (64 to 67 atoms): 121 to 286 s each on 16 vCPUs (AMD EPYC, Intel Xeon).", "rev-vdW-DF2 force constants of an adsorbate by finite differences in the DFT code (67 atoms): 336 s on 16 vCPUs (AMD EPYC)."]}